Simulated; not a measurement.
{"formula": "Zr2WZn", "space_group": "P4/mmm", "property": "Bader charges", "method": {"name": "r²SCAN, with Bader's analysis of the density", "program": "our DFT code", "known_error": "In our tests on over 100 crystals, our DFT code's and VASP's mean charges of an element differed by 0.01 e in the median, and by about 0.3 e at most, in perchlorates, where our DFT code's match a calculation with all the electrons."}, "notes": ["A Bader charge is not an oxidation state: in a salt it's usually smaller, and in an alloy it also counts how the atoms share the space.", "Our own script averages the atoms' charges, and gives any maximum of the density on a bond between two like atoms of a non-metal or metalloid to those atoms.", "Electrons between the atoms, as in an electride, count as an atom's unless the density has a maximum there.", "The values leave out spin–orbit coupling."], "values": {"mean_charges_e": {"Zr": 1.19, "W": -1.41, "Zn": -0.98}, "mean_basin_volumes_Å3": {"Zr": 15.3, "W": 24.2, "Zn": 20.1}}, "structure": {"cell": {"a": 3.399, "c": 6.492}, "sites": [["Zr", "2g", 0, 0, 0.2423], ["W", "1c", 0.5, 0.5, 0], ["Zn", "1d", 0.5, 0.5, 0.5]], "relaxed_in": "r²SCAN", "starting_structure": "a calculated one from the Alexandria database"}, "ground_state": {"method": "r²SCAN", "program": "our DFT code", "energy_above_hull_meV_per_atom": 131, "magnetic_order": "none"}, "run_times": {"this_property": ["Our DFT code, r²SCAN single point with Bader charges (4 atoms, 2,744 k-points): 30 s on 4 vCPUs (Intel Xeon)."]}}